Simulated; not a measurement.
{"series": "Interstitial Li at the dislocations of diamond", "what_changes": "the dislocation", "about": "These values are gathered from the members' own records, and the series may have further members that aren't given here. A pair of members is compared in the methods that have both. The methods disagree on it if two put it in opposite orders, each by more than any stated margin, and it's otherwise too close to tell if one is within that margin. Signs are counted likewise. A percentage is null where the mean size is within the margin. Agreement between methods doesn't show that they're right.", "quantities": [{"quantity": "the binding energy at the best place found, with the Fermi level at mid-gap unless a note says otherwise, in eV (positive for attraction)", "methods_and_checks": ["Plane-wave PAW DFT, on periodic arrays of dislocations 1 to 4 nm apart. r²SCAN relaxed the structures, and the other methods are single points. This kind of calculation missed its small check against measurements. In Si, r²SCAN binds neutral O 44% and neutral B 90% more strongly than measured, and neutral Au 53% more weakly, though measurements average over sites. A weaker check of sites, mostly against images of nitride alloys, passed with 9 of 10: in eight cases in GaN, AlN and diamond (four from one experiment) r²SCAN puts the solute on the observed side of the core, as its size alone would, and in GaN it picks the dislocation that gathers more Al, but not the one that gathers more Mg. Binding energies in other hosts, and the charge levels, are unchecked."], "members": [{"member": "30° Shockley partial", "note": "Its charge is +1 at the core and +1 in the perfect crystal.", "r²SCAN": 2.8, "HSE06": 2.78, "dielectric-dependent r²SCAN hybrid": 2.81}, {"member": "90° Shockley partial (double period)", "note": "Its charge is +1 at the core and +1 in the perfect crystal.", "r²SCAN": 2.44, "HSE06": 2.4, "dielectric-dependent r²SCAN hybrid": 2.44}, {"member": "Frank partial of interstitial type", "note": "Its charge is 0 at the core and +1 in the perfect crystal. Its record lists doubts.", "r²SCAN": 5.22, "HSE06": 5.01, "dielectric-dependent r²SCAN hybrid": 5.26}, {"member": "perfect 60° dislocation (glide set)", "note": "Its charge is 0 at the core and +1 in the perfect crystal.", "r²SCAN": 3.82, "HSE06": 3.6, "dielectric-dependent r²SCAN hybrid": 3.81}, {"member": "Lomer edge dislocation", "note": "Its charge is 0 at the core and +1 in the perfect crystal. Its record lists doubts.", "r²SCAN": 3.68, "HSE06": 3.47, "dielectric-dependent r²SCAN hybrid": 3.67}], "agreement": {"margin": 0.03, "all methods": {"on_each_member's_sign": {"agree": 5, "disagree": 0}, "on_each_pair's_order": {"agree": 10, "disagree": 0}}, "HSE06 against r²SCAN": {"on_each_member's_sign": {"agree": 5, "disagree": 0}, "on_each_pair's_order": {"agree": 10, "disagree": 0}, "mean_difference": -0.14, "mean_absolute_difference_as_percent_of_the_mean_size": 3.9, "mean_absolute_difference_in_changes_between_members_as_percent_of_their_mean_size": 8.7}, "dielectric-dependent r²SCAN hybrid against r²SCAN": {"on_each_member's_sign": {"agree": 5, "disagree": 0}, "on_each_pair's_order": {"agree": 10, "disagree": 0}, "mean_difference": 0.006, "mean_absolute_difference_as_percent_of_the_mean_size": 0.4, "mean_absolute_difference_in_changes_between_members_as_percent_of_their_mean_size": 1.8}}}]}